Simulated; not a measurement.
{"formula": "TiSiTe", "space_group": "P4/nmm", "property": "one free layer's structure and bands, and the energy to peel it off the crystal", "method": {"name": "r²SCAN+rVV10", "program": "dft", "known_error": "In our tests its exfoliation energies lay within the wide scatter of measurements for three crystals and 35% under the one measurement for a fourth, and of gapless layers only graphene has been compared, whose work function it put 0.3 eV too low."}, "notes": ["The layer's values leave out spin–orbit coupling.", "The shortest contact between the crystal's layers is Te–Te.", "The layer was relaxed with about 14 Å of vacuum between its images, keeping its symmetry, and wasn't tested for distortions or unstable vibrations. Its cell is converged to about 0.3% by its stress, with any steps made between relaxations in fixed cells.", "The space group and the ground state are the bulk crystal's, as are the sizes of the errors in the later notes, though their warnings about the method hold for the layer too."], "values": {"exfoliation_energy_meV_per_Å2": 28.7, "exfoliation_energy_meV_per_atom": 60, "layer_band_gap_eV": 0.0, "layer_states_at_fermi_level_per_eV_per_atom": 0.31, "layer_work_function_eV": 4.95, "layer_magnetic_order": "none", "layer_thickness_between_outermost_nuclei_Å": 6.64, "layer_strain_when_freed_percent": -0.3, "layer_spacing_in_the_crystal_Å": 9.63, "shortest_contact_between_layers_Å": 3.96}, "structure": {"free_layer": {"layer_group_in_its_standard_setting": "p4/nmm", "cell": {"a": 3.529, "b": 3.529, "gamma": 90.0}, "columns": ["element", "x", "y", "height_Å"], "atoms": [["Ti", 0.5, 0.5, -1.995], ["Ti", 0.0, 0.0, 1.995], ["Si", 0.0, 0.5, 0.0], ["Si", 0.5, 0.0, 0.0], ["Te", 0.0, 0.0, -3.318], ["Te", 0.5, 0.5, 3.318]], "relaxed_in": "r²SCAN+rVV10"}, "bulk_crystal": {"origin_choice": 2, "cell": {"a": 3.541, "c": 9.628}, "sites": [["Ti", "2c", 0.25, 0.25, 0.2068], ["Si", "2a", 0.75, 0.25, 0], ["Te", "2c", 0.25, 0.25, 0.6593]], "relaxed_in": "r²SCAN+rVV10", "starting_structure": "a calculated one from the Alexandria database"}}, "ground_state": {"method": "r²SCAN+rVV10", "program": "dft", "energy_above_hull_meV_per_atom": 7, "magnetic_order": "none"}, "run_times": {"this_property": ["r²SCAN+rVV10 single point, 5 runs (6 atoms): from 12 s (256 k-points, cell with vacuum) to 23 s (256 k-points, spin-polarised, cell with vacuum) on 4 vCPUs (AMD EPYC), summing to 94 s.", "r²SCAN+rVV10 single point (6 atoms, 1,792 k-points): 18 s on 16 vCPUs (AMD EPYC).", "r²SCAN+rVV10 relaxation in a fixed cell, 3 runs (6 atoms, 256 k-points, cell with vacuum): from 8 s (4 steps) to 12 s (3 steps) on 16 vCPUs (AMD EPYC), summing to 30 s.", "r²SCAN+rVV10 single point with band energies (6 atoms, 256 k-points, bands at 100 k-points, cell with vacuum): 7 s on 16 vCPUs (AMD EPYC).", "Together these used 21 vCPU-minutes."]}}